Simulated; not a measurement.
{"formula": "MgTi", "space_group": "P4/nmm", "property": "Bader charges", "method": {"name": "r²SCAN, with Bader's analysis of the density", "program": "our DFT code", "known_error": "In our tests on over 100 crystals, our DFT code's and VASP's mean charges of an element differed by 0.01 e in the median, and by about 0.3 e at most, in perchlorates, where our DFT code's match a calculation with all the electrons."}, "notes": ["A Bader charge is not an oxidation state: in a salt it's usually smaller, and in an alloy it also counts how the atoms share the space.", "Our own script averages the atoms' charges, and gives any maximum of the density on a bond between two like atoms of a non-metal or metalloid to those atoms.", "Electrons between the atoms, as in an electride, count as an atom's unless the density has a maximum there."], "caution": "Some of these results are doubtful; see the notes after them.", "values": {"mean_charges_e": {"Mg": 0.78, "Ti": null}, "mean_basin_volumes_Å3": {"Mg": 13.2, "Ti": 23.6}, "electrons_outside_the_atoms_per_formula_unit": null}, "structure": {"origin_choice": 2, "cell": {"a": 2.884, "c": 9.348}, "sites": [["Mg", "2c", 0.25, 0.25, 0.1342], ["Ti", "2c", 0.25, 0.25, 0.6037]], "relaxed_in": "r²SCAN", "starting_structure": "a calculated one from the Alexandria database"}, "ground_state": {"method": "r²SCAN", "program": "our DFT code", "energy_above_hull_meV_per_atom": 28, "magnetic_order": "none"}, "notes_on_the_results": {"notes": ["The density has maxima away from the nuclei, whose 0.29 electrons per formula unit belong to no atom.", "Some are so faint that a small change of the density could remove them. Ti has −0.49 e with them and about −0.78 without, so its charge is not settled.", "The basins leave out 5% of the cell, where the density is under 0.001 electrons per bohr³ or belongs to no atom."]}, "run_times": {"this_property": ["Our DFT code, r²SCAN single point with Bader charges (4 atoms, 2,560 k-points): 3.7 min on 4 vCPUs (Intel Xeon)."]}}